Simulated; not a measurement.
{"material": "amorphous SiO₂/largely crystalline HfO₂ with an oxide layer of Hg, at 3.6×10¹⁴ cations/cm²", "family": "thinner and thicker dipole layers between amorphous silica and largely crystalline hafnia", "design": {"dopant": "Hg", "codopant": null, "share": 50, "cations": 4}, "added_cations_1e14_per_cm2": {"Hg": 3.63}, "method": "Learned potentials made this structure. NEP89 quenched the two films, and PET-MAD relaxed them, and then, with every mass set to 25 u, melted the middle of the stack at 5000 K, held it at 3200 K for 4.5 ps, cooled it to 1400 K in 9 ps and then to 100 K, and relaxed it. r²SCAN at 500 eV (PAW, Γ point, dipole correction) then relaxed it for up to 12 steps, towards 0.12 eV/Å. Atoms tagged 0 stayed where the potentials put them, and those tagged 2 moved as one body. The undoped stacks' and crystalline oxides' values were calculated beforehand in the DFT code, with the same PAW files. A threshold shift is the vacuum step of a blank, which is the same stack with a layer of HfO₂, less this stack's. The blank's layer has as many cations as this one. What HSE06 adds to the blank is taken from a blank with eight. No cell was tested for whether bonds still join the silica to the hafnia.", "check_against_measurements": "At this dose the method failed its check. With La, Al and Y, mean shifts from the blank were 0.165 V off, where predicting no shift gives 0.166, though the three came out in the measured order. From the stack with no layer, which wasn't the check's zero, they were 0.05 V off. The measured values were interpolated or scaled from other doses, and the other elements and quantities are unchecked at this one. No measured shift was compared for Hg.", "limits": "There is no silicon channel, gate metal or fixed charge, and the layer was put at the interface by hand. The potentials have no explicit long-range electrostatics. PET-MAD's energies favour large dipoles more than r²SCAN's do, so it probably exaggerates differences between layers. The slab's free faces can set its gap. The melt's height is fixed by an assumed volume for each oxide, which the added thickness mostly repeats.", "note": "This is one small glass. Its step scatters from glass to glass by 0.6 to 1.2 V, depending on the layer, so only the mean of many is a prediction. A state's shares are as the DFT code divides it among the atoms, and another division would give other shares.", "zero_of_the_shifts": "The blank only adds HfO₂ to HfO₂, which should shift nothing, yet its vacuum step lies 0.21 ± 0.05 V from that of the stack with no layer, for an unknown cause. So the zero of these shifts is unsure by about that much, and those from the blank were mostly more negative than the measured ones.", "threshold_shift_of_all_cells_V": {"mean": -0.625, "standard_error": 0.087, "cells": 96, "mean_from_the_stack_with_no_layer": -0.365}, "left_out_of_the_mean_because": "the gap was under 0.2 eV", "r2SCAN": {"vacuum_step_hafnia_less_silica_eV": -1.353, "slab_gap_eV": 0.005, "highest_filled_state_shares": {"Si": 0.01, "O": 0.95, "Hf": 0.03, "Hg": 0.01}, "lowest_empty_state_shares": {"Si": 0.0, "O": 0.96, "Hf": 0.03, "Hg": 0.0}, "threshold_shift_V": -0.467, "largest_force_left_eV_per_angstrom": 0.103, "dopants": {"Hg": {"effective_coordination_number": 1.6, "oxygen_bond_angstrom": 2.082, "share_of_its_oxygens_on_Si": 0.83, "share_of_its_oxygens_on_Hf": 0.17}}, "Si_O_Si_bridges": 39, "oxygens_on_one_Si": 18, "O_O_bonds": 0}, "structure_from_the_learned_potentials": {"cell_angstrom": [10.5, 10.5, 28.0], "elements": "Si Si Si O O O O O Si O O O O O O O O O Si O Si O O O Si O O O O O Si O Si O O Si Si O Si Si Si O O O Si O O O Si O O Si O Si Si O O O O O O O O Si O O O Si Si O Si Si Hf O O Hf Hf O Hf O O O O O O Hf O Hf O Hf Hf O O Hf Hf O O O O Hf O O Hf O O O O Hf Hf Hf O Hf O O O O O Hf O O O O O Hf O Hf Hf O Hf O O O Hf O Hf O O O O O Hf O O O O O Hg Hg O Hg O Hg", "tags": "10100011001001011011010010101011010110001111011001101101000110010101100012212221222112122222121212221112112111221111212111212122111122222121112111111111", "positions_angstrom": [[5.437, 9.503, 10.654], [5.356, 6.507, 5.861], [5.526, 1.59, 9.192], [4.18, 5.397, 5.7], [1.628, 4.806, 5.628], [1.114, 8.47, 7.795], [4.853, 2.476, 10.319], [6.322, 0.819, 14.734], [8.049, 5.33, 6.073], [6.78, 2.412, 8.526], [5.6, 8.166, 14.898], [6.089, 2.103, 6.009], [2.906, 4.525, 7.924], [1.694, 3.307, 12.041], [0.042, 10.028, 5.996], [6.961, 3.215, 15.67], [6.176, 9.362, 12.062], [6.75, 5.894, 5.268], [3.268, 5.507, 9.177], [4.942, 5.699, 14.676], [1.043, 8.726, 6.203], [5.532, 8.128, 9.749], [2.514, 9.02, 5.644], [9.442, 9.755, 8.329], [0.673, 1.75, 9.517], [4.476, 9.098, 7.547], [3.843, 9.831, 10.815], [7.927, 3.803, 6.581], [1.538, 10.489, 12.162], [8.487, 1.21, 6.778], [1.026, 4.34, 10.99], [2.173, 1.229, 9.927], [0.017, 8.71, 8.953], [10.406, 5.196, 11.774], [3.513, 2.834, 5.987], [1.085, 1.248, 15.376], [6.459, 1.715, 16.086], [0.571, 7.324, 5.542], [4.574, 1.642, 6.36], [4.758, 7.742, 8.381], [2.755, 2.637, 13.044], [10.161, 0.944, 10.554], [6.103, 0.186, 9.76], [1.06, 9.114, 17.344], [0.358, 5.767, 5.981], [0.497, 3.334, 9.793], [0.836, 9.14, 10.231], [5.62, 6.753, 7.444], [9.351, 6.058, 8.507], [9.366, 4.545, 14.732], [8.657, 5.014, 9.533], [4.083, 9.208, 5.966], [2.098, 5.356, 10.286], [5.526, 6.799, 15.745], [9.804, 0.37, 7.2], [9.688, 7.387, 9.34], [4.896, 7.964, 5.242], [0.142, 5.61, 7.602], [4.504, 1.344, 7.965], [3.562, 1.442, 12.309], [9.564, 9.231, 12.116], [0.369, 1.413, 7.905], [4.37, 0.25, 5.542], [3.616, 4.752, 14.654], [9.456, 5.36, 5.246], [4.688, 5.246, 9.895], [3.315, 7.041, 8.547], [0.168, 10.112, 11.383], [2.803, 0.484, 11.248], [8.207, 6.273, 7.393], [3.06, 4.377, 6.301], [7.349, 2.369, 6.99], [6.634, 9.53, 14.01], [9.942, 5.314, 22.702], [6.445, 8.121, 22.757], [8.056, 0.152, 18.608], [1.196, 9.272, 22.326], [9.944, 0.064, 22.703], [8.193, 4.021, 22.331], [5.107, 3.805, 18.196], [1.194, 7.802, 20.936], [1.192, 5.277, 20.744], [2.943, 5.314, 22.698], [3.912, 3.727, 13.384], [10.136, 1.977, 15.426], [2.944, 1.438, 21.228], [4.393, 6.732, 16.951], [8.196, 9.271, 22.331], [6.441, 2.871, 22.758], [6.443, 1.435, 21.233], [1.193, 4.022, 22.326], [8.191, 2.55, 20.944], [10.24, 4.36, 17.264], [2.945, 6.688, 21.228], [8.159, 7.304, 17.938], [4.702, 0.027, 20.745], [6.579, 9.184, 18.485], [2.945, 8.124, 22.753], [4.699, 5.278, 20.746], [4.694, 4.021, 22.328], [2.325, 3.923, 18.576], [2.942, 6.536, 19.109], [1.398, 0.161, 18.571], [8.194, 7.801, 20.942], [8.383, 9.195, 14.672], [6.911, 6.497, 16.5], [8.193, 5.274, 20.748], [2.803, 8.047, 17.568], [10.031, 8.832, 15.689], [3.528, 2.748, 17.557], [4.696, 7.802, 20.94], [9.942, 1.436, 21.231], [8.895, 9.149, 17.51], [2.025, 2.069, 14.346], [1.783, 1.387, 16.872], [6.518, 6.493, 19.126], [8.193, 0.025, 20.748], [8.96, 3.227, 16.24], [6.443, 5.312, 22.705], [10.005, 0.921, 19.029], [2.155, 5.39, 14.422], [0.316, 7.494, 14.38], [1.192, 0.027, 20.744], [0.394, 5.811, 15.362], [9.947, 8.123, 22.754], [4.844, 10.298, 18.536], [4.697, 9.272, 22.329], [1.192, 2.551, 20.937], [0.988, 5.349, 18.55], [3.127, 1.272, 19.051], [6.395, 1.156, 19.202], [9.815, 6.582, 19.094], [6.445, 6.685, 21.232], [4.694, 2.552, 20.938], [9.943, 6.686, 21.23], [6.444, 0.062, 22.707], [2.945, 0.064, 22.696], [3.525, 3.814, 15.941], [2.942, 2.874, 22.752], [2.947, 9.272, 19.139], [4.813, 5.602, 18.655], [7.86, 1.372, 16.954], [9.944, 2.873, 22.755], [9.484, 6.942, 16.442], [1.562, 6.396, 16.947], [4.096, 9.378, 16.93], [10.125, 7.208, 12.084], [6.655, 5.137, 9.571], [5.115, 1.386, 16.963], [7.954, 4.083, 13.236], [0.783, 10.243, 14.979], [6.025, 3.198, 11.847]]}, "structure_after_r2SCAN": {"cell_angstrom": [10.5, 10.5, 28.0], "elements": "Si Si Si O O O O O Si O O O O O O O O O Si O Si O O O Si O O O O O Si O Si O O Si Si O Si Si Si O O O Si O O O Si O O Si O Si Si O O O O O O O O Si O O O Si Si O Si Si Hf O O Hf Hf O Hf O O O O O O Hf O Hf O Hf Hf O O Hf Hf O O O O Hf O O Hf O O O O Hf Hf Hf O Hf O O O O O Hf O O O O O Hf O Hf Hf O Hf O O O Hf O Hf O O O O O Hf O O O O O Hg Hg O Hg O Hg", "tags": "10100011001001011011010010101011010110001111011001101101000110010101100012212221222112122222121212221112112111221111212111212122111122222121112111111111", "positions_angstrom": [[5.416, 9.527, 10.687], [5.356, 6.507, 5.861], [5.534, 1.587, 9.189], [4.18, 5.397, 5.7], [1.628, 4.806, 5.628], [1.114, 8.47, 7.795], [4.873, 2.474, 10.334], [6.279, 0.907, 14.861], [8.049, 5.33, 6.073], [6.78, 2.412, 8.526], [5.431, 8.358, 15.046], [6.089, 2.103, 6.009], [2.906, 4.525, 7.924], [1.598, 3.367, 12.11], [0.042, 10.028, 5.996], [6.875, 3.338, 15.81], [6.138, 9.391, 12.125], [6.75, 5.894, 5.268], [3.267, 5.506, 9.169], [4.868, 5.84, 14.797], [1.043, 8.726, 6.203], [5.482, 8.15, 9.782], [2.514, 9.02, 5.644], [9.442, 9.755, 8.329], [0.658, 1.778, 9.513], [4.476, 9.098, 7.547], [3.843, 9.921, 10.872], [7.927, 3.803, 6.581], [1.538, 10.538, 12.178], [8.487, 1.21, 6.778], [1.004, 4.38, 10.99], [2.163, 1.292, 9.953], [0.017, 8.71, 8.953], [10.412, 5.289, 11.764], [3.513, 2.834, 5.987], [1.044, 1.43, 15.496], [6.422, 1.825, 16.195], [0.571, 7.324, 5.542], [4.574, 1.642, 6.36], [4.758, 7.742, 8.381], [2.694, 2.74, 13.095], [10.155, 0.957, 10.55], [6.111, 0.193, 9.79], [0.992, 9.286, 17.503], [0.358, 5.767, 5.981], [0.472, 3.364, 9.807], [0.82, 9.152, 10.243], [5.62, 6.753, 7.444], [9.351, 6.058, 8.507], [9.215, 4.741, 14.926], [8.671, 5.003, 9.532], [4.083, 9.208, 5.966], [2.118, 5.35, 10.3], [5.414, 6.96, 15.86], [9.804, 0.37, 7.2], [9.69, 7.385, 9.342], [4.896, 7.964, 5.242], [0.142, 5.61, 7.602], [4.504, 1.344, 7.965], [3.522, 1.565, 12.354], [9.608, 9.262, 12.189], [0.369, 1.413, 7.905], [4.37, 0.25, 5.542], [3.57, 4.845, 14.749], [9.456, 5.36, 5.246], [4.697, 5.234, 9.875], [3.315, 7.041, 8.547], [0.182, 10.144, 11.388], [2.799, 0.576, 11.283], [8.207, 6.273, 7.393], [3.06, 4.377, 6.301], [7.349, 2.369, 6.99], [6.54, 9.634, 14.077], [9.896, 5.513, 22.851], [6.4, 8.32, 22.907], [8.059, 0.343, 18.75], [1.15, 9.471, 22.476], [9.898, 0.263, 22.852], [8.147, 4.22, 22.48], [5.118, 3.959, 18.318], [1.148, 8.001, 21.085], [1.146, 5.476, 20.893], [2.897, 5.513, 22.847], [3.805, 3.884, 13.436], [10.14, 2.232, 15.565], [2.898, 1.637, 21.377], [4.295, 6.873, 17.082], [8.15, 9.47, 22.48], [6.395, 3.07, 22.908], [6.397, 1.634, 21.382], [1.148, 4.221, 22.475], [8.146, 2.749, 21.094], [10.153, 4.453, 17.503], [2.899, 6.887, 21.377], [8.011, 7.495, 18.117], [4.656, 0.226, 20.894], [6.553, 9.335, 18.651], [2.899, 8.323, 22.902], [4.653, 5.477, 20.895], [4.648, 4.221, 22.477], [2.42, 4.21, 18.645], [2.855, 6.758, 19.259], [1.341, 0.365, 18.689], [8.149, 8.0, 21.091], [8.272, 9.251, 14.769], [6.822, 6.718, 16.61], [8.147, 5.474, 20.897], [2.685, 8.149, 17.715], [9.927, 8.998, 15.816], [3.548, 2.896, 17.686], [4.651, 8.001, 21.089], [9.896, 1.635, 21.38], [8.832, 9.317, 17.653], [2.007, 2.151, 14.422], [1.763, 1.549, 16.988], [6.41, 6.661, 19.254], [8.147, 0.224, 20.897], [8.887, 3.389, 16.396], [6.397, 5.511, 22.854], [9.97, 1.123, 19.144], [2.087, 5.476, 14.651], [0.228, 7.626, 14.568], [1.146, 0.226, 20.893], [0.309, 5.942, 15.491], [9.901, 8.322, 22.903], [4.87, 10.487, 18.745], [4.652, 9.471, 22.478], [1.146, 2.75, 21.086], [0.902, 5.476, 18.718], [3.082, 1.46, 19.192], [6.379, 1.329, 19.335], [9.712, 6.746, 19.232], [6.399, 6.884, 21.381], [4.649, 2.751, 21.088], [9.897, 6.886, 21.379], [6.398, 0.261, 22.856], [2.899, 0.263, 22.846], [3.574, 3.862, 16.009], [2.896, 3.073, 22.901], [2.921, 9.462, 19.23], [4.707, 5.727, 18.816], [7.83, 1.492, 17.058], [9.898, 3.072, 22.904], [9.391, 7.068, 16.651], [1.42, 6.554, 17.116], [3.998, 9.556, 17.154], [10.106, 7.264, 12.059], [6.67, 5.142, 9.56], [5.099, 1.493, 17.113], [7.725, 4.263, 13.445], [0.64, 10.431, 15.136], [5.971, 3.309, 11.865]]}, "run_times": ["melt and quench of 2 cells with the learned potential PET-MAD, 64 runs (152 atoms): 1,968 to 5,319 s each on 4 vCPUs (AMD EPYC, Intel Xeon).", "r²SCAN relaxation, 122 runs (152 atoms): 125 to 1,780 s each on 16 vCPUs (AMD EPYC, Intel Xeon).", "HSE06 single point, 4 runs (152 atoms): 335 to 426 s each on 16 vCPUs (AMD EPYC)."]}